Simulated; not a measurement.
{"formula": "CoCO3", "space_group": "R-3c", "property": "the elastic constants, and the bulk, shear and Young's moduli", "method": {"name": "small strains, starting from the crystal as relaxed in vdW-DF-cx", "program": "VASP 6.6.1", "run_in": "vdW-DF-cx", "as_run": ["VASP strained the relaxed crystal, in vdW-DF-cx."], "by_quantity": ["bulk modulus: vdW-DF-cx, Hill's mean"], "in_general": "The cell is strained slightly along each independent direction, its atoms are relaxed, and the elastic constants are read from the stresses, in the ground state's own method and magnetic order. The moduli are Hill's means for a dense polycrystal at 0 K. They say how a perfect crystal gives at first, and nothing of when it yields or breaks. Our DFT code, VASP or ABINIT gives the forces and stresses, and our own scripts fit the constants to them. Outside our DFT code they also relax the atoms, and they correct VASP's stress for its cutoff."}, "notes": ["VASP strained the relaxed crystal, in vdW-DF-cx."], "values": {"bulk_modulus_in_GPa": 131, "shear_modulus_in_GPa": 58, "Young's_modulus_in_GPa": 152}, "structure": {"cell": {"a": 4.641, "c": 14.679}, "sites": [["Co", "6b", 0, 0, 0], ["C", "6a", 0, 0, 0.25], ["O", "18e", 0.2793, 0, 0.25]], "relaxed_in": "vdW-DF-cx", "starting_structure": "a measured one from the Crystallography Open Database"}, "notes_on_the_results": {"notes": ["Elastic constants in GPa (atoms relaxed under strains of about 1%, x along a and y in the plane of a and b): C₁₁ = 253, C₁₂ = 115, C₁₃ = 83.7, C₃₃ = 158, C₄₄ = 52.9, C₁₄ = 14.9.", "A polycrystal, by Hill's mean: bulk modulus 131 GPa, shear modulus 58.0 GPa, Young's modulus 152 GPa, Poisson's ratio 0.31."]}, "run_times": {"this_calculation": ["The learned potential PET-OMat, finite-difference Hessian to precondition DFT's relaxation, 5 runs (10 atoms): 11 to 13 s each on 4 vCPUs (AMD EPYC), summing to 60 s.", "VASP, vdW-DF-cx relaxation in a fixed cell for the elastic constants, 5 runs (10 atoms, 13×13×13 k-mesh, spin-polarised): from 6.0 min (1 step) to 81 min (3 steps) on 16 vCPUs (AMD EPYC), summing to 4.3 h.", "Together these used 70 vCPU-hours."]}}